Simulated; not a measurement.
{"formula": "Mg30MnFeO32", "space_group": "Pmmm", "property": "orbital make-up of the electronic states", "method": {"name": "r²SCAN+U (U = 1.7 eV on Mn and 2.5 eV on Fe), with Löwdin's projections of the states", "program": "our DFT code", "known_error": "In our tests on eleven compounds of Cr to Ni, VASP's U, which acts on other orbitals than our DFT code's, gave the d states 1 to 9 points more of the valence edge, in one made the lowest empty state another band's, and moved the d states' centre up by up to 0.4 eV and the anion's p down by up to 0.6 in the five where those were compared, while another choice of orbitals often changes a share by 10 to 60% of itself."}, "notes": ["Our DFT code projects the states on free atoms' orbitals, made orthogonal by Löwdin's method, and our own script averages over energy, so counts and shares are approximate.", "A shell's centre is the mean energy of the middle 80% of its filled states, over all its element's atoms, and its marks are the means around their 10% and 90% points. Its count includes its share of the bonds, so a formally empty shell has one too.", "What a shell has below the lowest energy that is counted, as in the 2s bands of N, O and F, is left out, so its count can be short.", "Energies are from the valence-band top, and states are counted down to −12 eV. A shell may have gaps between its marks, so its centre is a mean and needn't be a level. Weight in a distant band can pull a mark far out, and the centre too.", "The U lowers the filled states of the shell that it acts on and raises the empty ones, so these figures depend on its size.", "The shares of the highest filled and the lowest empty state are means over any states that are degenerate with them. Those within 0.3 eV can differ, since a flatter band nearby can outweigh that state.", "The rest of the states lies in shells that aren't named, such as most elements' outer s, or in no orbital, as between the atoms. Most metals' empty p shells aren't projected on, so their neighbours' counts and shares take in part of that weight.", "The remaining notes are on the crystal's structure and ground state.", "In our tests on oxides, the gap in r²SCAN with a U missed measured ones by 0.5 eV on average, and was about as often too wide as too narrow.", "r²SCAN+U can choose the wrong magnetic order, or give one to a crystal that really has none.", "With a U, an order of the d orbitals can distort a crystal far more than it really does."], "caution": "The crystal's structure or ground state is in some doubt; see the notes after the results.", "values": {"filled_shells": {"Mn 3d": {"electrons_per_atom": 5.2, "centre_eV": -2.63, "lower_mark_eV": -5.5, "upper_mark_eV": -0.2}, "Fe 3d": {"electrons_per_atom": 6.2, "centre_eV": -3.36, "lower_mark_eV": -6.2, "upper_mark_eV": -0.2}, "O 2p": {"electrons_per_atom": 5.5, "centre_eV": -3.85, "lower_mark_eV": -5.8, "upper_mark_eV": -2.5}}, "shares_within_0.3_eV_of_the_valence_band_top_percent": {"Mn 3d": 36, "O 2p": 32, "Fe 3d": 29, "the rest": 3}, "shares_within_0.3_eV_of_the_conduction_band_bottom_percent": {"Fe 3d": 91, "O 2p": 4, "the rest": 5}, "shares_of_the_highest_filled_state_percent": {"Fe 3d": 86, "O 2p": 13, "the rest": 1}, "shares_of_the_lowest_empty_state_percent": {"Fe 3d": 92, "O 2p": 4, "the rest": 3}, "other_spins_edge_below_the_valence_band_top_eV": 0.93, "other_spins_edge_above_the_conduction_band_bottom_eV": 0.1, "top_and_bottom_have_opposite_spins": false}, "structure": {"cell": {"a": 8.421, "b": 8.446, "c": 8.446}, "sites": [["Mg", "1a", 0, 0, 0], ["Mg", "1b", 0.5, 0, 0], ["Mg", "1c", 0, 0, 0.5], ["Mg", "1e", 0, 0.5, 0], ["Mg", "1f", 0.5, 0.5, 0], ["Mg", "1h", 0.5, 0.5, 0.5], ["Mg", "4u", 0, 0.2502, 0.2501], ["Mg", "4v", 0.5, 0.251, 0.249], ["Mg", "4w", 0.2488, 0, 0.2488], ["Mg", "4x", 0.2499, 0.5, 0.2486], ["Mg", "4y", 0.2497, 0.2499, 0], ["Mg", "4z", 0.249, 0.2496, 0.5], ["Mn", "1d", 0.5, 0, 0.5], ["Fe", "1g", 0, 0.5, 0.5], ["O", "2i", 0.2495, 0, 0], ["O", "2j", 0.2445, 0, 0.5], ["O", "2k", 0.2508, 0.5, 0], ["O", "2l", 0.2493, 0.5, 0.5], ["O", "2m", 0, 0.2494, 0], ["O", "2n", 0, 0.244, 0.5], ["O", "2o", 0.5, 0.2509, 0], ["O", "2p", 0.5, 0.2571, 0.5], ["O", "2q", 0, 0, 0.2483], ["O", "2r", 0, 0.5, 0.2431], ["O", "2s", 0.5, 0, 0.2434], ["O", "2t", 0.5, 0.5, 0.2496], ["O", "8A", 0.2502, 0.2501, 0.2505]], "relaxed_in": "r²SCAN+U (U = 1.7 eV on Mn and 2.5 eV on Fe)", "starting_structure": "a calculated one from the Materials Project"}, "ground_state": {"method": "r²SCAN+U", "program": "our DFT code", "energy_above_hull_meV_per_atom": 7, "magnetic_order": "ferrimagnetic", "kind_of_order_is_decided_in_this_method": false}, "notes_on_the_results": {"notes": ["The remaining notes are on the crystal's structure and ground state.", "The crystal's structure is within 0.1 Å of space group P4/mmm.", "The crystal's relaxation began in space group P4/mmm with 64 atoms in the primitive cell, and didn't keep that symmetry.", "The lowest calculated mixture of competing phases rests on the fitted energy of Fe, with which that metal's compounds are usually off by 0.1 eV for each of its atoms, and seldom by over 0.3. Alloys and other metal-rich compounds of Fe are left out in r²SCAN+U, and one of them might lower the mixture.", "The magnetic order is undecided, since the lowest states are too close to rank with confidence.", "The electrons with a U may settle in several states, and this is the lowest that a search found in this cell."]}, "run_times": {"this_property": ["Our DFT code, r²SCAN+U single point with density of states (64 atoms, 3×3×3 k-mesh, 7×7×7 k-mesh for the density of states, spin-polarised): 10 min on 16 vCPUs (AMD EPYC)."]}}